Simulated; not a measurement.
{"formula": "CaSn4Te5", "space_group": "Immm", "property": "effective masses", "method": {"name": "r²SCAN+rVV10 without spin–orbit coupling or phonons, as the bare bands' conductivity masses, averaged over each edge's carriers at 300 K", "program": "The DFT code and BoltzTraP2 26.3.1"}, "notes": ["A carrier's mass is the harmonic mean over directions.", "The distance to the next band is the least at one k-point, among the states within 0.1 eV of the edge.", "Spin–orbit coupling on its heavy atoms can change the masses markedly.", "Coordinates of k are in the reciprocal axes of the conventional cell.", "The remaining notes are on the crystal's structure and ground state.", "The ground state's two gaps alone don't show whether spin–orbit coupling has inverted the bands.", "With spin–orbit coupling a gap in r²SCAN+rVV10 is usually too narrow, unless the bands are inverted, so it needn't be nearer the real one than the gap without."], "caution": "Some of these results are doubtful; see the notes after them.", "structure": {"cell": {"a": 4.485, "b": 6.333, "c": 22.481}, "sites": [["Ca", "2a", 0, 0, 0], ["Sn", "4i", 0, 0, 0.2009], ["Sn", "4i", 0, 0, 0.3999], ["Te", "2d", 0.5, 0, 0.5], ["Te", "4j", 0.5, 0, 0.1003], ["Te", "4j", 0.5, 0, 0.3005]], "relaxed_in": "r²SCAN+rVV10", "starting_structure": "a calculated one from the Alexandria database"}, "values": {"electron_mass_mₑ": 0.14, "electron_masses_by_direction_mₑ": {"along b": 0.056, "along a": 0.45, "along c": 0.95}, "electron_density_of_states_mass_mₑ": 0.62, "effective_density_of_conduction_states_at_300_K_per_cm3": 1.2e+19, "conduction_bottom_at": "zone-boundary point k = (0.5, 0.5, 0)", "distance_to_the_next_conduction_band_eV": 0.0, "hole_mass_mₑ": 0.09, "hole_masses_by_direction_mₑ": {"along b": 0.062, "along a": 0.083, "along c": 0.2}, "hole_density_of_states_mass_mₑ": 0.14, "effective_density_of_valence_states_at_300_K_per_cm3": 1.4e+18, "valence_top_at": "near k = (0, 0.45, 0)", "distance_to_the_next_valence_band_eV": 0.75}, "ground_state": {"method": "r²SCAN+rVV10", "program": "dft", "energy_above_hull_meV_per_atom": 19, "magnetic_order": "none"}, "notes_on_the_results": {"notes": ["The remaining notes are on the crystal's structure and ground state.", "In r²SCAN+rVV10, a gap as narrow as this crystal's is often half the real one, or less."], "on_the_method": {"known_error": "Spin–orbit coupling takes much of this crystal's gap, so these masses can be far off, which our tests don't cover."}}, "run_times": {"this_property": ["r²SCAN+rVV10 single point with band energies, 6 runs (10 atoms, 80 k-points): from 10 s (bands at 40 k-points) to 23 s (bands at 320 k-points) on 16 vCPUs (AMD EPYC), summing to 99 s.", "BoltzTraP2, band interpolation and Boltzmann transport (10 atoms, 5 bands, 728 irreducible k-points): 13 s on 4 vCPUs (AMD EPYC).", "Together these used 27 vCPU-minutes."]}}